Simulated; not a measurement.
{"formula": "LaOF", "space_group": "R-3m", "property": "lattice thermal conductivity", "of": {"temperature_K": 600}, "method": {"name": "the phonons' Boltzmann equation with three-phonon, four-phonon and isotope scattering, and wave-like tunnelling between branches, on forces from r²SCAN", "program": "The DFT code, phono3py 4.13 and FourPhonon 1.3, with our own scripts for the force constants", "known_error": "In our test of r²SCAN near 300 K on 7 crystals with such strongly damped phonons, it was typically a factor of 1.4 from the measured value, and mostly too low."}, "notes": ["The crystal is taken as perfectly ordered, and any mixing of its elements on one kind of site, as in a solid solution, would usually lower the conductivity, and greatly if their masses differ widely.", "The conductivity is a mean over directions, for the perfect lattice as it is at 0 K, whether or not that survives to this temperature.", "The force constants were fitted to the forces in 124 randomly displaced supercells, with Born charges found by perturbation theory with r²SCAN.", "The strongest bonds set the cubic forces' share, which says little of a loosely held atom.", "The carriers' medians are weighted by the heat that each mode carries, and that of the free path needn't be the product of the other two. These medians follow whichever modes still carry the heat, so more scattering can raise them.", "Branches are counted from the lowest at each wavevector.", "The phonons' mesh has 2,025 wavevectors, and a listed mode's share of the heat is that of all its equivalent wavevectors together. The modes nearest Γ also stand for the longer waves that the mesh misses, so their shares, and those of the lowest frequencies, depend on the mesh.", "Tunnelling between branches is in the conductivity, and is left out of the shares of the heat and of the medians.", "The grains' walls are taken to scatter every phonon. The values by axis within one grain have the bulk crystal's tunnelling.", "Wavevectors q are in the reciprocal axes of the conventional cell.", "The remaining notes are on the crystal's structure and ground state.", "The gap in r²SCAN is typically 20 to 30% too narrow, by our tests."], "caution": "Some of these results are doubtful; see the notes after them.", "structure": {"cell": {"a": 4.049, "c": 20.224}, "sites": [["La", "6c", 0, 0, 0.2419], ["O", "6c", 0, 0, 0.1228], ["F", "6c", 0, 0, 0.3706]], "relaxed_in": "r²SCAN", "starting_structure": "a calculated one from the Materials Project"}, "values": {"conductivity_W_per_m_K": 3.5, "conductivity_by_axis_W_per_m_K": {"a": 4.0, "b": 4.0, "c": 2.5}, "isotopically_pure_conductivity_W_per_m_K": 3.5, "conductivity_in_100_nm_grains_W_per_m_K": 2.8, "conductivity_by_axis_within_one_100_nm_grain_W_per_m_K": {"a": 3.2, "b": 3.2, "c": 2.0}, "frequency_below_which_heat_is_carried_in_100_nm_grains_cm-1": {"50%": 88, "90%": 224}, "percent_of_heat_by_the_lowest_three_branches_in_100_nm_grains": 68, "lattice_thermal_diffusivity_mm2_per_s": 1.4, "isochoric_heat_capacity_MJ_per_m3_K": 2.5, "heat_carriers": {"median_free_path_nm": 10, "median_speed_km_per_s": 2.8, "median_lifetime_ps": 3.6, "percent_of_heat_capacity_that_carries_half_the_heat": 1.6}, "frequency_below_which_heat_is_carried_cm-1": {"50%": 69, "90%": 188}, "percent_of_heat_by_frequency_cm-1": {"0 to 50": 36, "50 to 100": 30, "100 to 150": 20, "150 to 200": 5, "200 to 250": 2, "250 to 300": 4, "over 300": 3}, "percent_of_heat_by_branch": {"1": 24, "2": 28, "3": 23, "4": 7, "5": 7, "6": 2, "7 to 18": 10}, "modes_that_carry_the_most_heat": [{"branch": 3, "at": "q = (1/15, 0, 0)", "equivalent_wavevectors": 6, "frequency_cm-1": 35, "speed_km_per_s": 5.5, "lifetime_ps": 22, "percent_of_heat": 5.1}, {"branch": 1, "at": "q = (1/15, 0, 0)", "equivalent_wavevectors": 6, "frequency_cm-1": 19, "speed_km_per_s": 3.0, "lifetime_ps": 62, "percent_of_heat": 4.1}, {"branch": 2, "at": "q = (1/15, 0, 0)", "equivalent_wavevectors": 6, "frequency_cm-1": 19, "speed_km_per_s": 3.1, "lifetime_ps": 44, "percent_of_heat": 3.2}, {"branch": 3, "at": "q = (1/15, 0, 1/3)", "equivalent_wavevectors": 6, "frequency_cm-1": 48, "speed_km_per_s": 5.5, "lifetime_ps": 10, "percent_of_heat": 2.0}, {"branch": 2, "at": "q = (0, 1/15, 1/3)", "equivalent_wavevectors": 6, "frequency_cm-1": 26, "speed_km_per_s": 3.0, "lifetime_ps": 27, "percent_of_heat": 1.6}, {"branch": 1, "at": "q = (0, 1/15, 1/3)", "equivalent_wavevectors": 6, "frequency_cm-1": 24, "speed_km_per_s": 3.0, "lifetime_ps": 27, "percent_of_heat": 1.5}, {"branch": 3, "at": "q = (1/15, 1/15, 1/3)", "equivalent_wavevectors": 12, "frequency_cm-1": 67, "speed_km_per_s": 5.2, "lifetime_ps": 5.1, "percent_of_heat": 1.4}, {"branch": 1, "at": "q = (1/15, 0, 1/3)", "equivalent_wavevectors": 6, "frequency_cm-1": 23, "speed_km_per_s": 2.8, "lifetime_ps": 28, "percent_of_heat": 1.4}], "heat_capacity_weighted_anharmonic_linewidth_percent_of_frequency": 5.1, "cubic_forces_at_classical_thermal_displacements_percent_of_harmonic": 22, "four_phonon_percent_of_heat_carrying_phonons_scattering": 8, "tunnelling_percent_of_conductivity": 10}, "ground_state": {"method": "r²SCAN", "program": "dft", "energy_above_hull_meV_per_atom": 0, "magnetic_order": "none"}, "notes_on_the_results": {"notes": ["The conductivity would be 8% higher without four-phonon scattering, and unchanged in the relaxation-time approximation.", "Our own correction for the longest sound waves, which phono3py's mesh samples poorly, gives 10% of the conductivity.", "Tunnelling isn't calculated again for the mean values without four-phonon scattering, with one isotope of each element and in grains, but is held at 0.36 W/(m K).", "By the fitted force constants, the lowest optical mode at Γ is 101 cm⁻¹, moving the atoms mostly perpendicular to c, with 96% of its kinetic energy on La; and the lowest mode of the waves that double the cell, at q = (0, 0, 3/2), is 56 cm⁻¹, moving the atoms mostly perpendicular to c, with 88% of its kinetic energy on La.", "At 600 K its phonons are strongly damped. Heat then also shifts their frequencies, which is left out, and can change the value by a third or more.", "A separate calculation of its harmonic spectrum, by frozen waves, found no imaginary mode at its own wavevectors."]}, "run_times": {"this_property": ["Drawing of randomly displaced supercells: 1 s on 4 vCPUs (Intel Xeon).", "r²SCAN single point, 128 runs: from 5 s (18 atoms, 2×2×2 k-mesh) to 27 s (30 atoms, 12 k-points) on 4 vCPUs (AMD EPYC), summing to 28 min.", "r²SCAN DFPT permittivity and Born charges with their ground state (6 atoms, 108 k-points, further k-points of its own for the field's response): 14 s on 4 vCPUs (AMD EPYC).", "phono3py and FourPhonon, phonon Boltzmann transport with three-phonon scattering and randomly sampled four-phonon processes, after a fit of force constants to given forces (6 atoms, 2,025 three-phonon q-points): 2.4 min on 16 vCPUs (Intel Xeon).", "Together these used 2.5 vCPU-hours."]}}